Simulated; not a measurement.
{"material": "amorphous Sb₃₆Te₃₄Se₃₀", "nominal_atomic_percent": {"Sb": 36.0, "Se": 30.0, "Te": 34.0}, "how_its_cells_were_made": "A learned potential (a NEP) cooled 6 melts of about 100 atoms (starting temperature 1200 K) at 0.7 to 2.1 K/ps, under 0.3 GPa, and another, PET-MAD, annealed them. VASP, in r²SCAN+rVV10 without spin, then relaxed each glass's atoms and volume at 0 K. The melts were cooled under a load, which was chosen to bring six trial glasses near their measured densities. So fast a quench leaves more disorder than a real glass has, and the composition may really crystallise or unmix.", "cell": "Number 1 of 6. One cell's values scatter about the glass's.", "atoms_in_the_cell": {"Sb": 36, "Se": 30, "Te": 34}, "structure": {"method": "A learned potential's quench, last relaxed in r²SCAN+rVV10 by our DFT code.", "cubic_cell_side_angstrom": 14.911, "positions_angstrom": {"Sb": [[0.6, 1.99, 10.08], [10.92, 3.13, 9.44], [6.18, 14.08, 13.45], [3.84, 7.51, 1.36], [5.63, 7.63, 4.75], [8.57, 11.83, 7.72], [7.41, 5.01, 10.92], [5.6, 2.62, 5.11], [6.98, 0.06, 2.35], [0.4, 14.38, 0.37], [10.44, 10.15, 4.41], [2.34, 1.36, 6.52], [3.7, 8.09, 12.11], [10.6, 10.45, 12.06], [11.88, 6.41, 5.74], [9.97, 2.53, 2.9], [13.31, 2.66, 6.6], [5.28, 13.94, 7.69], [14.75, 13.17, 7.47], [13.26, 12.77, 3.14], [4.87, 5.93, 8.25], [14.57, 8.82, 11.94], [14.75, 9.47, 4.46], [3.07, 12.25, 12.14], [11.45, 6.31, 13.36], [8.88, 3.1, 14.27], [3.18, 1.38, 2.2], [4.98, 10.72, 0.34], [11.12, 14.39, 6.69], [1.5, 4.73, 12.62], [1.09, 5.97, 5.53], [9.9, 6.28, 2.28], [2.47, 12.13, 3.47], [12.41, 9.63, 0.65], [6.94, 11.17, 3.56], [5.71, 9.82, 9.1]], "Se": [[1.1, 7.45, 3.39], [1.14, 3.33, 7.78], [8.94, 12.45, 4.71], [10.94, 11.42, 1.99], [9.73, 4.98, 4.53], [12.82, 13.89, 0.82], [9.5, 5.29, 9.41], [8.3, 8.91, 3.49], [6.19, 11.01, 6.83], [7.7, 11.02, 10.16], [12.9, 10.95, 13.28], [2.71, 2.85, 11.29], [6.91, 7.57, 8.64], [12.89, 4.52, 8.47], [11.96, 7.8, 3.48], [7.35, 11.7, 1.01], [9.23, 0.63, 1.04], [10.58, 2.34, 6.84], [5.61, 2.31, 1.85], [4.38, 9.46, 3.17], [5.89, 8.29, 14.82], [8.12, 4.1, 1.66], [2.28, 9.53, 13.66], [5.11, 5.85, 2.95], [7.77, 14.39, 8.03], [13.07, 0.07, 8.42], [5.49, 11.34, 12.72], [12.5, 11.93, 6.28], [8.3, 5.58, 13.28], [1.73, 10.86, 5.66]], "Te": [[7.36, 2.19, 10.97], [4.83, 1.94, 7.85], [9.52, 12.81, 13.43], [3.84, 14.0, 0.16], [14.62, 14.6, 12.41], [6.72, 5.04, 6.28], [10.32, 14.69, 11.62], [1.58, 6.86, 10.56], [12.17, 0.44, 4.27], [3.43, 7.8, 6.71], [2.58, 10.8, 9.65], [14.39, 7.82, 6.98], [8.24, 1.11, 4.7], [0.78, 14.39, 3.77], [4.03, 5.62, 13.54], [11.3, 12.28, 9.91], [4.74, 14.21, 4.8], [9.83, 8.74, 7.24], [1.92, 14.59, 9.18], [13.61, 4.51, 4.39], [11.76, 4.6, 0.8], [2.76, 3.33, 4.41], [4.63, 14.51, 11.11], [12.45, 1.25, 13.25], [14.12, 7.1, 14.16], [6.19, 2.26, 13.54], [0.47, 10.83, 1.75], [9.98, 8.49, 14.61], [12.22, 7.83, 10.56], [1.9, 3.53, 0.67], [14.46, 2.1, 1.0], [12.86, 3.63, 12.0], [12.12, 9.88, 8.38], [14.77, 11.42, 9.8]]}}, "density": {"method": "The volume that VASP's r²SCAN+rVV10 gave after the learned potential's quench.", "known_error": "It was about 4% under the measured density in 32 chalcogenide glasses and films.", "g_per_cm3": 5.56}, "thermal_conductivity": {"method": "Calculated by the harmonic theory of Allen and Feldman, in r²SCAN+rVV10 without spin, by our plane-wave PAW DFT code. That relaxed the cell's atoms again at its volume, to 0.003 eV/Å, and found its force constants by perturbation theory, at 300 eV and Γ. They were interpolated to 4×4×4 wavevectors, with the long-ranged forces of the Born charges. A mode's diffusivity sums its couplings to the others by the heat flux, and we gave that sum's delta function a Gaussian's standard deviation of 0.3 meV, which is four spacings of the lower half of the modes. The modes have Bose–Einstein statistics, and the structure is frozen at every temperature. Anharmonicity, the long free paths of sound waves, any electrons' heat and a film's interfaces are left out.", "known_error": "It usually reads low, and it failed its check on changes. For about 35 chalcogenide glasses and films at room temperature, it gave a median of about 0.75 of the measured value, and 0.6 to 1.15 for eight in ten. Most bulk selenides read about 0.7, as did Ge₂Sb₂Te₅, the best-measured film, while one laboratory's films and two Te-rich glasses mostly read high. It followed the changes among bulk Ge–Ga–Se glasses, but among like tellurides it did worse than assuming none. Other temperatures are unchecked, and many such glasses soften or crystallise below 600 K.", "at_300_k_w_per_m_k": 0.174, "along_x_y_and_z_at_300_k_w_per_m_k": [0.158, 0.194, 0.17], "by_temperature_w_per_m_k": {"100 K": 0.159, "150 K": 0.168, "200 K": 0.172, "250 K": 0.173, "300 K": 0.174, "400 K": 0.175, "500 K": 0.176, "600 K": 0.176}}, "dielectric_response": {"method": "Perturbation theory in r²SCAN+rVV10 by our DFT code, on one shifted k-point, with the ions' part from the harmonic modes at Γ. One soft mode can dominate that part in a cell.", "known_error": "These weren't checked against measurements, and defect levels in a quenched cell's gap can inflate them. In 99 chalcogenide cells the electronic constant was a median 6% above that of a method in VASP, and the static one 9%. In this cell, the program warned that the k-points may be too few for this response.", "electronic_dielectric_constant": 16.6, "static_dielectric_constant": 46.7, "mean_born_charges_e": {"Sb": 3.81, "Se": -2.56, "Te": -1.78}}, "notes_on_the_results": {"remarks": ["2 of the 6 melts showed Bragg peaks at first, and ended amorphous only when cooled again, faster."]}, "run_times": ["r²SCAN+rVV10 relaxation, perturbation theory with a field and Allen–Feldman sums in our DFT code (100 atoms): 3,248 s on 16 vCPUs (AMD EPYC)."]}